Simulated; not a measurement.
{"formula": "ScNbIr2Bi2", "space_group": "Pmn2_1", "property": "effective masses", "method": {"name": "r²SCAN without spin–orbit coupling or phonons, as the bare bands' conductivity masses, averaged over each edge's carriers at 300 K", "program": "The DFT code and BoltzTraP2 26.3.1", "known_error": "In our tests against HSE06 with spin–orbit coupling, r²SCAN's mean masses were 8% off for the electrons of 12 semiconductors and 13% off for the holes of nine, which were mostly too light."}, "notes": ["A carrier's mass is the harmonic mean over directions.", "The distance to the next band is the least at one k-point, among the states within 0.1 eV of the edge.", "Spin–orbit coupling on its heavy atoms can change the masses markedly.", "Values are capped at 50 mₑ. A heavier mass is only rough, and the interpolation's noise can make it far too light.", "The remaining notes are on the crystal's structure and ground state.", "Without spin–orbit coupling, the gap in r²SCAN of a compound of Pb, Bi or Po can be far wider than the real one, as it is in PbTe and Bi₂Te₃."], "values": {"electron_mass_mₑ": 0.32, "electron_masses_by_direction_mₑ": {"along a": 0.27, "along c": 0.3, "along b": 0.41}, "electron_density_of_states_mass_mₑ": 0.29, "effective_density_of_conduction_states_at_300_K_per_cm3": 3.9e+18, "conduction_bottom_at": "Γ", "distance_to_the_next_conduction_band_eV": 0.08, "hole_mass_mₑ": 0.54, "hole_masses_by_direction_mₑ": {"along a": 0.24, "along c": 0.75, "along b": "over 50"}, "hole_density_of_states_mass_mₑ": 1.3, "effective_density_of_valence_states_at_300_K_per_cm3": 3.6e+19, "valence_top_at": "Γ", "distance_to_the_next_valence_band_eV": 0.27}, "structure": {"cell": {"a": 4.511, "b": 9.007, "c": 6.37}, "sites": [["Sc", "2a", 0, 0.1249, 0], ["Nb", "2a", 0, 0.6229, 0.023], ["Ir", "2a", 0, 0.3871, 0.2813], ["Ir", "2a", 0, 0.8603, 0.2437], ["Bi", "2a", 0, 0.1185, 0.4969], ["Bi", "2a", 0, 0.6327, 0.5292]], "relaxed_in": "r²SCAN", "starting_structure": "a calculated one from the Open Quantum Materials Database"}, "ground_state": {"method": "r²SCAN", "program": "dft", "energy_above_hull_meV_per_atom": 24, "magnetic_order": "none"}, "notes_on_the_results": {"notes": ["Holes, whose edge lies at Γ: 0.24 mₑ along a, 0.75 along c and 83 along b, with a harmonic mean of 0.54. Their density-of-states mass, with all bands and valleys, is 1.27 mₑ. At the edge's own wavevector, the next band lies 0.35 eV lower. Among the states within 0.1 eV of the edge, that vertical distance falls to about 0.27 eV."]}, "run_times": {"this_property": ["r²SCAN single point with band energies (12 atoms, 96 k-points, bands at 48 k-points): 33 s on 4 vCPUs (AMD EPYC).", "r²SCAN single point with band energies, 5 runs (12 atoms, 96 k-points): from 22 s (bands at 252 k-points) to 43 s (bands at 197 k-points) on 16 vCPUs (AMD EPYC), summing to 2.7 min.", "BoltzTraP2, band interpolation and Boltzmann transport (12 atoms, 6 bands, 712 irreducible k-points): 21 s on 4 vCPUs (AMD EPYC).", "Together these used 47 vCPU-minutes."]}}